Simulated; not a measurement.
{"formula": "LaY2Al", "space_group": "P4/mmm", "property": "orbital make-up of the electronic states", "method": {"name": "r²SCAN, with Löwdin's projections of the states", "program": "our DFT code", "known_error": "In our tests on 61 crystals, our DFT code and VASP agreed within 0.05 eV on a centre and 1 point on a share nine times in ten, but another choice of orbitals often changes a share by 10 to 60% of itself, and typically moves a centre by 0.1 eV, or by 0.3 for an early metal's d and 0.7 for a metal's p."}, "notes": ["Our DFT code projects the states on free atoms' orbitals, made orthogonal by Löwdin's method, and our own script averages over energy, so counts and shares are approximate.", "A shell's centre is the mean energy of the middle 80% of its filled states, over all its element's atoms, and its marks are the means around their 10% and 90% points. Its count includes its share of the bonds, so a formally empty shell has one too.", "Energies are from the Fermi level, and states are counted down to −12 eV, or −17 for La 5d, Y 4d and Al 3p. A shell may have gaps between its marks, so its centre is a mean and needn't be a level. Weight in a distant band can pull a mark far out, and the centre too.", "Densities of states are of both spins, and are converged to about 5%, except beside narrow peaks and in dips. Those at the Fermi level are averaged over about 0.1 eV, so beside a steep edge they take in its tail.", "The rest of the states lies in shells that aren't named, such as most elements' outer s, or in no orbital, as between the atoms. Most metals' empty p shells aren't projected on, so their neighbours' counts and shares take in part of that weight.", "The d shells of La and Y are wide enough to take in part of the neighbours' states, so their weight in the filled states and at the Fermi level can be too high.", "The f shell of La is empty in the free atom, so its count is mixed in from other states, and its weight in the filled states and at the Fermi level depends much on the projection.", "The remaining notes are on the crystal's structure and ground state.", "r²SCAN can give a metal moments that are too large, or that the real one lacks, and can choose the wrong order."], "structure": {"cell": {"a": 3.647, "c": 8.841}, "sites": [["La", "1a", 0, 0, 0], ["Y", "2h", 0.5, 0.5, 0.2943], ["Al", "1b", 0, 0, 0.5]], "relaxed_in": "r²SCAN", "starting_structure": "a calculated one from the Alexandria database"}, "values": {"filled_shells": {"La 5d": {"electrons_per_atom": 2.5, "centre_eV": -0.93, "lower_mark_eV": -2.0, "upper_mark_eV": -0.3}, "La 4f": {"electrons_per_atom": 0.1, "centre_eV": -0.57, "lower_mark_eV": -1.4, "upper_mark_eV": -0.1}, "Y 4d": {"electrons_per_atom": 2.0, "centre_eV": -1.32, "lower_mark_eV": -3.9, "upper_mark_eV": -0.3}, "Al 3p": {"electrons_per_atom": 2.3, "centre_eV": -1.83, "lower_mark_eV": -4.1, "upper_mark_eV": -0.5}}, "states_at_the_fermi_level_per_eV_per_atom": 0.64, "mean_states_per_eV_per_atom_in_ranges_from_the_fermi_level": {"−1.5 to 0 eV": 1.03, "−0.3 to 0 eV": 0.71, "0 to 0.3 eV": 0.61, "0 to 1.5 eV": 1.02}, "shares_at_the_fermi_level_percent": {"Y 4d": 47, "La 5d": 27, "Al 3p": 10, "La 4f": 3, "the rest": 12}, "states_at_the_fermi_level_per_eV_per_atom_of_its_element": {"La 5d": 0.68, "La 4f": 0.087, "Y 4d": 0.61, "Al 3p": 0.27}}, "ground_state": {"method": "r²SCAN", "program": "our DFT code", "energy_above_hull_meV_per_atom": 35, "magnetic_order": "antiferromagnetic"}, "notes_on_the_results": {"notes": ["Within 1.5 eV of the Fermi level the density of states, per eV and atom and averaged over about 0.1 eV, is highest (1.56) at −0.50 eV. It stays above half of that from −1.88 to −0.33 eV, which reaches beyond those 1.5 eV. Within 1.5 eV of the Fermi level it is lowest (0.55) at +0.30 eV."]}, "run_times": {"this_property": ["Our DFT code, r²SCAN single point with density of states, 2 runs (8 atoms, 300 k-points, 1,296-point k-mesh for the density of states, spin-polarised): 33 to 45 s each on 16 vCPUs (AMD EPYC)."]}}